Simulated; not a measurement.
{"formula": "LuCoC2", "space_group": "Amm2", "property": "sound speeds, the Debye temperature, and rough estimates of the thermal conductivity", "method": {"name": "Christoffel's equation for sound, starting from the crystal as relaxed in BLYP", "program": "dft", "run_in": "BLYP", "by_quantity": ["Debye temperature, longitudinal speed of sound, transverse speed of sound: BLYP, from the elastic constants"], "in_general": "The elastic constants, from strained cells in the ground state's own method, give the speeds and the Debye temperature. Cahill's model gives the conductivity of a glass, and Slack's formula a rough one for the crystal, with no scattering calculated and the anharmonicity guessed from Poisson's ratio. In our test on 51 measured crystals, with r²SCAN's elastic constants, Slack's was typically off by a factor of 2.6, either way. The ground state's own program gives the stresses. Our own scripts fit the elastic constants to them, and apply the published formulas."}, "values": {"longitudinal_sound_speed_of_a_polycrystal_in_km/s": 5.52, "shear_sound_speed_of_a_polycrystal_in_km/s": 3.1, "Debye_mean_of_the_sound_speeds_in_km/s": 3.41, "highest_sound_speed_in_any_direction_in_km/s": 6.54, "lowest_sound_speed_in_any_direction_in_km/s": 2.75, "acoustic_impedance_of_a_polycrystal_in_MRayl": 49.4, "Debye_temperature_from_the_elastic_constants_in_K": 444, "least_lattice_thermal_conductivity_at_300_K_by_Cahill's_model_in_W/(m_K)": 1.08, "lattice_thermal_conductivity_at_300_K_by_Slack's_formula_in_W/(m_K)": null}, "structure": {"cell": {"a": 3.523, "b": 4.506, "c": 6.034}, "sites": [["Lu", "2a", 0, 0, 0], ["Co", "2b", 0.5, 0, 0.3782], ["C", "4e", 0.5, 0.1522, 0.6903]], "relaxed_in": "BLYP", "starting_structure": "a calculated one from the Materials Project"}, "notes_on_the_results": {"notes": ["Sound, from the elastic constants by the DFT code's BLYP: in a polycrystal 5.52 km/s lengthwise and 3.10 in shear, from a bulk modulus of 158 GPa, a shear modulus of 85.9 GPa and a density of 8.94 g/cm³. Its acoustic impedance is 49.4 MRayl.", "The three waves' speeds in km/s are 4.81, 2.79 and 2.75 along a; 6.48, 3.62 and 2.79 along b; 5.82, 3.62 and 2.75 along c. Over all directions they range from 2.75 to 6.54.", "Debye temperature: 444 K, from a mean speed of 3.41 km/s, which is over the single crystal's directions and weights the slowest waves most.", "Cahill's model gives 1.08 W/(m K) at 300 K for the conductivity that its lattice would have as a glass, which is roughly the least that it could have.", "In BLYP it is a metal, whose electrons carry and scatter heat, so Slack's estimate is left out."]}, "run_times": {"this_calculation": ["BLYP relaxation in a fixed cell for the elastic constants, 6 runs (4 atoms, 8,400 k-points): from 92 s (5 steps) to 2.4 min (6 steps) on 16 vCPUs, summing to 12 min."]}}